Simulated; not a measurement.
{"compound": "Ti2(C4H11N)4(NtBu)2Cl4", "formula": "C24H62Cl4N6Ti2", "g_per_mol": 672.3, "ligands_with_charges_guessed_from_their_bond_lengths": {"C4H11N": "CC(C)(C)N, bound by 1 N", "NtBu": "CC(C)(C)[N-2], bound by 1 N", "Cl": "[Cl-], bound 2 by 1 Cl, 2 by 1 Cl to 2 metal atoms"}, "crystal": "The start is a measured structure (at 203 K, Nielson et al., 2001, doi:10.1039/b008232p; COD 7010363). As it's used here, it's in P2_1/c and is made of molecules, with 2 C24H62Cl4N6Ti2 in a primitive cell.", "method": "Plane-wave PAW DFT in VASP 6.6.1, at 520 eV, without spin–orbit coupling. rev-vdW-DF2 relaxed the crystal, with its cell and in its starting symmetry unless a mode at Γ proved clearly unstable, and the free molecule. r²SCAN-D4, r²SCAN+rVV10 and, in all but the dearest crystals, PBE0-D4 are single points on those structures. The compound is taken to stay this crystal and to evaporate whole: melting, other crystal forms, the loss of a ligand and decomposition weren't calculated, so a value doesn't show that it can be sublimed. Each molecule is in a cube that keeps it over 9 Å from its images, with a dipole correction. The crystal's k-mesh is 2×2×1 for its energies, in a primitive cell of 10.3×13.5×14.3 Å, and repeats over at least 10.5 Å for its relaxation. PBE0's exact exchange is cut off at 7 Å in both phases. No other size of molecule was tried in the vapour. Its vibrations weren't calculated, so it has no vapour pressure, and the crystal's stability is untested.", "known_errors": ["In a check against measurements, rev-vdW-DF2 met our marks for enthalpies and temperatures, but missed our mark for changes between like compounds. They're mostly halides, carbonyls, cyclopentadienyls and β-diketonates, with no amide or alkoxide. Some vibrations, single points and gases' shapes were redone after its first scores.", "On 69 measured crystals the enthalpy's mean error was 13% in rev-vdW-DF2, 13% in r²SCAN-D4, 19% in r²SCAN+rVV10 and 11% in PBE0-D4, with biases of +8%, +3%, +17% and +3%. Part of that is the measurements', as two of one compound differ by 13% on average, in the 39 that have several. In rev-vdW-DF2 the change between 92 like pairs was off by 14 kJ/mol (81% of its mean size), with the right sign in 40 of the 53 changes of 10 kJ/mol or more.", "On 29, the kelvins at which a measured pressure is reached were off by 8%, 12%, 8% and 12%, in that order of methods, and the pressures by a mean 1.0, 1.6, 1.0 and 1.7 powers of ten. For the 16 metal-organics, hypothetical packings included, log10 of the calculated pressure over the measured one averaged +1.2, +1.9, +0.1 and +2.4, and 9 M(acac)3's entropies of sublimation were 12 to 20% too high, which r²SCAN+rVV10's high enthalpies offset.", "Hypothetical packings were off by 24% in 25 enthalpies and 15% in 6 temperatures, in rev-vdW-DF2. The worst temperature, ZrBr4's, was off by -44%.", "A second DFT program, our DFT code, repeated 44 early crystals' static energies on the same structures. It differed by a mean 1.5% in r²SCAN+rVV10, but was always lower in rev-vdW-DF2: by 4 to 7% for compounds with carbon, and by up to 18% for halides.", "In small crystals, 680 eV (six tested) or finer grids (five) moved the static energies by 0.6% at most. Another 3 Å on the least vacuum and the mesh's least repeat (eleven) moved them by up to 0.3%, or 2% in SbI3. A larger cell for the vibrations moved six crystals' entropies by up to 1.6%, and their lowest optical modes by up to 7%, but in 39 whose first cell had forces of over 0.04 eV/Å it moved the entropy by up to 6%, and in 17 of those a low mode by 10 to 58%. ", "For a random 30 early molecules of over 35 atoms, a longer search of the gas's shapes, from another seed, gained at most 0.6 kJ/mol (0.3% of the static energy). "], "spin": {"net_unpaired_electrons": "0", "about": "No other spin of the crystal's own molecule was calculated. The monomer's spin was chosen separately."}, "sublimation": [{"change": "Ti2(C4H11N)4(NtBu)2Cl4, crystal → Ti2(C4H11N)4(NtBu)2Cl4, gas", "static_energy_kJ_per_mol": {"rev-vdW-DF2": 216.4, "r²SCAN-D4": 186.5, "r²SCAN+rVV10": 221.0, "PBE0-D4": 176.4, "range": "44.6 kJ/mol, 22% of their mean size"}, "enthalpy_at_298_K_kJ_per_mol_guessed_as_2RT_less": {"rev-vdW-DF2": 211.5, "r²SCAN-D4": 181.5, "r²SCAN+rVV10": 216.0, "PBE0-D4": 171.5, "range": "44.5 kJ/mol, 23% of their mean size"}}, {"change": "1/2 Ti2(C4H11N)4(NtBu)2Cl4, crystal → TiC12Cl2H31N3 (the monomer), gas", "static_energy_kJ_per_mol": {"rev-vdW-DF2": 177.0, "r²SCAN-D4": 163.8, "r²SCAN+rVV10": 187.0, "PBE0-D4": 153.0, "range": "34.0 kJ/mol, 20% of their mean size"}, "enthalpy_at_298_K_kJ_per_mol_guessed_as_2RT_less": {"rev-vdW-DF2": 172.0, "r²SCAN-D4": 158.8, "r²SCAN+rVV10": 182.1, "PBE0-D4": 148.0, "range": "34.1 kJ/mol, 21% of their mean size"}}], "parts_of_the_first_static_energy_kJ_per_mol": {"parting_the_rigid_molecules_in_rev-vdW-DF2": 228.9, "their_relaxing_in_the_gas_in_rev-vdW-DF2": -12.5, "the_D4_term_of_r²SCAN-D4": 116.6, "the_D4_term_of_PBE0-D4": 181.7}, "in_rev-vdW-DF2": {"mean_bonds_Å": {"measured": {"Ti–Cl": 2.57, "Ti–N": 2.075}, "relaxed_crystal": {"Ti–Cl": 2.567, "Ti–N": 2.075}, "gas": {"Ti–Cl": 2.575, "Ti–N": 2.082}}, "crystal": {"density_g_per_cm3": 1.268, "short_contacts_between_molecules_Å": {"H···H": 2.06, "Cl···H": 2.71, "C···H": 2.8}, "space_group": "P2_1/c", "hall_symbol": "-P 2ybc", "cell_Å_and_degrees": [13.528, 10.306, 14.315, 90.0, 118.08, 90.0], "fractional_sites": "Ti 0.1412 0.1065 0.5473; Cl 0.0787 0.2311 0.6536; Cl 0.9091 0.0987 0.4016; N 0.2812 0.1039 0.6306; N 0.1136 0.2867 0.4473; N 0.1265 0.9959 0.4049; C 0.4124 0.2164 0.7896; C 0.4837 0.0762 0.6914; C 0.3878 0.9737 0.7875; C 0.3007 0.3702 0.4896; C 0.1290 0.5000 0.3761; C 0.1904 0.4732 0.5701; C 0.1710 0.8534 0.2908; C 0.2738 0.8306 0.4883; C 0.3038 0.0282 0.4002; C 0.3900 0.0925 0.7228; C 0.1841 0.4085 0.4715; C 0.2201 0.9266 0.3965; H 0.4201 0.3010 0.7464; H 0.4906 0.2075 0.8650; H 0.3425 0.2343 0.8067; H 0.4864 0.1602 0.6450; H 0.4716 0.9878 0.6441; H 0.5658 0.0691 0.7631; H 0.3194 0.9836 0.8081; H 0.4680 0.9647 0.8609; H 0.3735 0.8837 0.7413; H 0.2963 0.3231 0.4187; H 0.3404 0.3029 0.5568; H 0.3530 0.4577 0.5057; H 0.0473 0.5350 0.3654; H 0.1176 0.4517 0.3030; H 0.1823 0.5856 0.3885; H 0.1057 0.4966 0.5585; H 0.2375 0.5648 0.5855; H 0.2314 0.4101 0.6400; H 0.1315 0.9217 0.2239; H 0.1078 0.7822 0.2854; H 0.2371 0.8007 0.2821; H 0.3397 0.7751 0.4813; H 0.2108 0.7623 0.4875; H 0.3108 0.8818 0.5646; H 0.3358 0.0851 0.4736; H 0.2634 0.0945 0.3319; H 0.3748 0.9812 0.3962; H 0.1009 0.2563 0.3738; H 0.0349 0.3134 0.4350; H 0.0665 0.9269 0.3951; H 0.0865 0.0534 0.3386"}, "gas": {"Ti2(C4H11N)4(NtBu)2Cl4": {"search": "The learned potential OrbMol-v2 relaxed 64 shaken starts, with any groups turned, and no other isomer tried. DFT relaxed the shape that it has in the crystal's start, and the potential's lowest. The second ended lower, by 1.0 kJ/mol.", "ligand_atoms_at_bonding_distance": "Ti has 3 Cl and 3 N (×2)", "dipole_D": 0.13, "structure_Å": "Ti 1.489 0.576 1.236; Ti -1.509 -0.560 -1.224; Cl 2.918 -0.638 -0.226; Cl -2.955 0.694 0.213; Cl -0.392 -1.602 0.639; Cl 0.342 1.614 -0.615; N 2.520 1.837 1.715; N -2.561 -1.800 -1.712; N 1.879 -1.113 2.710; N -0.426 0.963 2.399; N 0.376 -0.957 -2.423; N -1.907 1.164 -2.661; C 4.906 2.313 1.606; C 3.372 3.785 2.949; C 3.225 3.771 0.435; C -4.653 -2.501 -0.700; C -4.172 -3.012 -3.119; C -2.880 -4.179 -1.305; C 2.823 -2.630 4.413; C 4.327 -1.356 2.857; C 3.046 -0.136 4.643; C 0.208 2.227 4.412; C -2.205 2.035 3.739; C -0.628 3.411 2.349; C 2.177 -1.979 -3.769; C 0.882 -3.349 -2.111; C -0.230 -2.545 -4.217; C -2.898 2.662 -4.357; C -4.316 1.003 -3.111; C -2.628 0.200 -4.796; C 3.490 2.912 1.686; C -3.552 -2.856 -1.718; C 3.030 -1.307 3.663; C -0.761 2.170 3.234; C 0.798 -2.219 -3.137; C -2.947 1.257 -3.741; H 4.982 1.631 0.745; H 5.142 1.749 2.521; H 5.656 3.113 1.493; H 3.544 3.186 3.857; H 2.375 4.245 3.018; H 4.123 4.592 2.925; H 2.206 4.186 0.459; H 3.319 3.156 -0.473; H 3.945 4.603 0.380; H -5.131 -1.545 -0.960; H -5.425 -3.288 -0.680; H -4.221 -2.396 0.306; H -4.678 -2.086 -3.431; H -3.401 -3.257 -3.866; H -4.917 -3.824 -3.116; H -2.383 -4.064 -0.330; H -3.631 -4.982 -1.227; H -2.127 -4.482 -2.048; H 2.785 -3.479 3.712; H 1.884 -2.616 4.991; H 3.650 -2.808 5.117; H 4.468 -0.431 2.284; H 4.322 -2.195 2.144; H 5.180 -1.488 3.541; H 3.149 0.812 4.097; H 3.889 -0.243 5.343; H 2.117 -0.099 5.236; H 0.093 1.340 5.058; H 0.007 3.117 5.028; H 1.245 2.270 4.052; H -2.481 2.909 4.349; H -2.319 1.135 4.367; H -2.910 1.959 2.897; H 0.392 3.492 1.950; H -0.858 4.314 2.936; H -1.326 3.359 1.499; H 2.134 -1.157 -4.505; H 2.920 -1.719 -3.001; H 2.520 -2.883 -4.295; H 1.194 -4.278 -2.613; H 1.617 -3.110 -1.327; H -0.091 -3.514 -1.630; H -1.227 -2.654 -3.770; H -0.272 -1.750 -4.980; H 0.042 -3.483 -4.724; H -3.654 2.763 -5.150; H -3.098 3.433 -3.596; H -1.910 2.865 -4.804; H -4.554 1.768 -2.355; H -5.095 1.027 -3.888; H -4.333 0.024 -2.613; H -1.634 0.378 -5.244; H -2.637 -0.801 -4.346; H -3.371 0.234 -5.607; H 1.009 -1.264 3.238; H 1.895 -1.881 2.023; H -1.133 0.915 1.639; H -0.642 0.128 2.961; H 1.114 -0.754 -1.721; H 0.465 -0.186 -3.099; H -1.009 1.490 -3.041; H -2.137 1.850 -1.926"}, "TiC12Cl2H31N3 (the monomer)": {"search": "The learned potential OrbMol-v2 relaxed 64 shaken starts, with its groups turned and its ligands swung about the metal. DFT relaxed the shape that it has in the crystal's start, and the potential's lowest. The second ended lower, by 7.7 kJ/mol.", "net_unpaired_electrons": 0, "ligand_atoms_at_bonding_distance": "Ti has 2 Cl and 3 N", "dipole_D": 9.15, "structure_Å": "Ti 0.407 -0.351 -0.454; Cl 2.317 -1.621 -0.081; Cl 0.120 -0.809 -2.721; N 0.801 1.300 -0.403; N -0.029 -0.913 1.727; N -1.853 -0.093 -0.495; C 2.913 2.449 -0.750; C 0.952 3.636 0.298; C 0.882 2.998 -2.136; C -0.871 1.177 2.713; C -0.204 -0.747 4.190; C 1.554 0.531 2.925; C -3.671 -1.103 0.837; C -2.263 -2.540 -0.674; C -3.887 -0.898 -1.654; C 1.379 2.582 -0.740; C 0.113 0.021 2.900; C -2.919 -1.166 -0.495; H 3.280 2.133 0.239; H 3.385 3.411 -1.009; H 3.223 1.691 -1.484; H 1.305 3.362 1.304; H -0.145 3.728 0.325; H 1.373 4.622 0.041; H 1.146 2.230 -2.878; H 1.330 3.959 -2.439; H -0.214 3.110 -2.134; H -1.913 0.815 2.707; H -0.659 1.702 1.770; H -0.775 1.894 3.542; H 0.486 -1.596 4.322; H -1.236 -1.137 4.178; H -0.103 -0.090 5.067; H 2.266 -0.300 3.054; H 1.687 1.233 3.761; H 1.794 1.041 1.981; H -4.146 -0.118 0.982; H -3.009 -1.294 1.697; H -4.464 -1.866 0.859; H -3.034 -3.325 -0.691; H -1.572 -2.772 0.154; H -1.694 -2.584 -1.614; H -3.349 -0.925 -2.614; H -4.367 0.087 -1.546; H -4.679 -1.662 -1.684; H -0.945 -1.371 1.797; H 0.674 -1.659 1.823; H -2.118 0.664 0.144; H -1.808 0.329 -1.431"}}}, "run_times": ["r²SCAN single point on a molecule, to choose its spin, in VASP (98 atoms): 128 s on 32 vCPUs (AMD EPYC).", "rev-vdW-DF2 relaxation of a crystal and its cell in VASP (196 atoms): 1,991 s on 16 vCPUs (AMD EPYC).", "single points on a crystal, up to r²SCAN+rVV10, in VASP (196 atoms): 1,790 s on 16 vCPUs (Intel Xeon).", "single points on a crystal, up to PBE0, in VASP (196 atoms): 4,328 s on 16 vCPUs (AMD EPYC).", "rev-vdW-DF2 single point on a molecule in its crystal's shape, in VASP (98 atoms): 276 s on 32 vCPUs (AMD EPYC).", "a search of a molecule's shapes, with the learned potential OrbMol-v2, 3 runs (49 to 98 atoms): 277 to 397 s each on 8 vCPUs (AMD EPYC, Intel Xeon).", "rev-vdW-DF2 relaxation of a molecule in VASP, 2 runs (98 atoms): 1,581 to 1,689 s each on 32 vCPUs (AMD EPYC).", "single points on a molecule, up to r²SCAN+rVV10, in VASP (98 atoms): 765 s on 32 vCPUs (AMD EPYC).", "single points on a molecule, up to PBE0, in VASP (98 atoms): 1,729 s on 32 vCPUs (Intel Xeon).", "r²SCAN single point on a molecule, to choose its spin, in VASP (49 atoms): 102 s on 16 vCPUs (AMD EPYC).", "rev-vdW-DF2 relaxation of a molecule in VASP, 2 runs (49 atoms): 579 to 834 s each on 16 vCPUs (AMD EPYC, Intel Xeon).", "single points on a molecule, up to r²SCAN+rVV10, in VASP (49 atoms): 550 s on 16 vCPUs (AMD EPYC).", "single points on a molecule, up to PBE0, in VASP (49 atoms): 306 s on 16 vCPUs (AMD EPYC)."]}